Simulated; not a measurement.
{"formula": "Be2Si2AsP3", "space_group": "C2", "property": "point defect", "of": {"defect": "C on P's site", "site": ["P", "2b", 0, 0.2283, 0.5]}, "method": {"name": "DD-RSH-CAM supercell at one k-point, with the atoms held where r²SCAN left them after a search in PBEsol, and corrected for its size", "program": "VASP 6.6.1, with our DFT code for the band gap and the permittivities, and pydefect 0.10.1 for the correction", "known_error": "Four deep acceptors' levels were 0.4 to 1.2 eV deeper than measured."}, "notes": ["Charges from +1 to −1 were calculated, in a supercell of 48 atoms whose images lie 9.7 Å apart. There, at one mean-value k-point, away from Γ, VASP relaxed eleven defect structures with PBEsol, and then, with r²SCAN, the best at each charge that the defect held. A relaxation stops, often at its first step in the second functional, once it is predicted to gain under 4 meV more in the first or 8 meV in the second, and that gain is counted. One that runs out of steps may have up to 50 meV left. The size correction (after Kumagai and Oba) uses a static permittivity of 9.9 to 10.3 by axis. Of two sites it is on the one that is lowest at a charge of −1, by 0.14 eV in PBEsol. Its other charges were started only there, and on another site its levels may differ.", "Only the nearest neighbours are listed, so longer bonds may be left out.", "A shallow level's depth isn't the hybrid's own, since the model takes its mass and permittivity from the study in r²SCAN.", "The remaining notes are on the crystal's structure and ground state.", "The gap in r²SCAN is typically 20 to 30% too narrow, by our tests."], "caution": "Some of these results are doubtful; see the notes after them.", "values": {"host_band_gap_eV": 1.75, "stable_charges": [0, -1], "transition_levels": [{"charges": "0/-1", "above_valence_band_eV": 0.06, "below_conduction_band_eV": 1.69, "kind": "shallow acceptor"}]}, "structure": {"cell": {"a": 11.519, "b": 5.168, "c": 5.174, "beta": 116.53}, "sites": [["Be", "4c", 0.128, 0, 0.8702], ["Si", "4c", 0.1268, 0.4867, 0.3824], ["As", "2a", 0, 0.761, 0], ["P", "2b", 0, 0.2283, 0.5], ["P", "4c", 0.25, 0.2424, 0.2379]], "relaxed_in": "r²SCAN", "starting_structure": "a calculated one from the Open Quantum Materials Database"}, "ground_state": {"method": "r²SCAN", "program": "our DFT code", "energy_above_hull_meV_per_atom": 4, "magnetic_order": "none"}, "notes_on_the_results": {"notes": ["VASP then ran DD-RSH-CAM on two of the defect's structures and on the perfect cell, with the atoms held. Those are the states that were stable in r²SCAN or might become so, and the hybrid hasn't tested any other charge. The valence-band top is the perfect cell's highest level, moved by r²SCAN's step from its k-point to the true top, and the gap of 1.7 eV is DD-RSH-CAM's by our DFT code. DD-RSH-CAM's share of exact exchange falls from 100% at short range to 11% at long range, which is the inverse of the crystal's electronic permittivity, and is half way between at 0.4 Å.", "As the Fermi level rises through the gap, the defect's charge goes from 0 to −1. (0/−1) is shallow: no deeper state of its hole was found, and a hydrogen-like model with a calculated band mass of 0.45 free-electron masses binds it by roughly 0.061 eV. No positive state was found to be stable in the gap.", "Counting from the valence-band top, the study from r²SCAN's energies, in HSE06's gap of 1.7 eV, has (0/−1) shallow, about 0.061 eV from the valence-band top by a hydrogen-like model.", "At a charge of −1, it has 2 Be at 1.86 Å and 2 Si at 1.86 Å, where P had 2 Be at 2.17 Å and 2 Si at 2.25 Å.", "In DD-RSH-CAM some of the charge is in a band at a charge of 0, so that state is left out.", "These further numbers aren't settled. A state at a charge of 0 isn't counted, since some of the charge is in a band. If it is counted, then by DD-RSH-CAM's own states, at 0 and −1, (0/−1) lies 0.35 eV above the valence-band top. The energy of so spread a hole depends on the cell. At its one k-point, the perfect crystal's highest filled level lies 0.16 eV below the valence-band top, and the hole gains up to 0.22 eV by exchange with itself."]}, "run_times": {"this_property": ["Our DFT code, r²SCAN DFPT permittivity and Born charges with their ground state (8 atoms, 144 k-points, 9×9×9 k-mesh for the density and further k-points of its own for the field's response): 37 s on 16 vCPUs (AMD EPYC).", "Our DFT code, RPA@r²SCAN dielectric matrix at one q-point with its ground state (8 atoms, 6 k-points, 1,237 empty bands, 150 eV screening cutoff): 20 s on 16 vCPUs (AMD EPYC).", "Our DFT code, DD-RSH-CAM single point (8 atoms, 128 k-points): 59 s on 16 vCPUs (AMD EPYC).", "Our DFT code, DD-RSH-CAM's screened stand-in single point with band energies (8 atoms, 128 k-points, bands at 1 k-point): 48 s on 16 vCPUs (AMD EPYC).", "Our DFT code, r²SCAN single point (8 atoms, 75 k-points): 9 s on 4 vCPUs (AMD EPYC).", "Our DFT code, HSE06 single point with band energies (8 atoms, 128 k-points, bands at 1 k-point): 62 s on 16 vCPUs (AMD EPYC).", "Our DFT code, r²SCAN single point with band energies (8 atoms, 128 k-points, bands at 4 k-points): 11 s on 4 vCPUs (AMD EPYC).", "Our DFT code, r²SCAN DFPT Γ-point phonons, permittivity and Born charges with their ground state (8 atoms, 144 k-points, 9×9×9 k-mesh for the density and further k-points of its own for the field's response): 47 s on 16 vCPUs (AMD EPYC).", "pydefect, finite-size charge corrections, 11 runs: 2 to 3 s each on 4 vCPUs (AMD EPYC), summing to 23 s.", "Its runs, timed or not, include those on the perfect crystal, and the semilocal search for the defect's structures."]}}